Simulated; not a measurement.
{"subject": "Diffusion of one Ru adatom at a B step (with a triangular microfacet) of Mg(0001)", "series": ["Adatoms at a B step (with a triangular microfacet) of Mg(0001), in which the adatom changes", "Ru adatoms at a B step (with a triangular microfacet) of metals' close-packed faces, in which the substrate's metal changes"], "substrate": "The cell has Mg₁₀₈ and one adatom, in 9.53 × 22.60 Å at 90°, and is 26.6 Å high. It was cut from the hcp crystal (a = 3.177 Å in r²SCAN+rVV10, and r²SCAN+rVV10's c/a of 1.618), with close-packed rows along x, and its lowest 54 atoms are held. The slab is the vicinal (1 0 -1 8) face, whose straight steps have no kinks and lie only four or five rows apart. The clean slab was relaxed in each semilocal method, also from one random shake, which found nothing lower by over 0.02 eV. No other reconstruction was tried, whatever the real face does.", "method": {"r²SCAN+rVV10": "Plane-wave PAW in the DFT code, with a cutoff of 450 eV (the middle of a smooth one), 4 × 2 k-points shifted off Γ, Gaussian smearing of 0.15 eV extrapolated to zero, and a dipole correction. Spin is collinear, with a free moment. Each site and saddle is converged to 0.03 eV/Å on DFT's own forces, and each saddle's DFT curvature along its path is negative or nearly zero, unless a doubt says otherwise. Forces had an SCF tolerance of 1e-6 eV an atom, which is looser than the default. Each energy had the default, and the program's search for lower electronic states.", "PBEsol": "Converged in the same way at its own lattice constant (-0.0%), with a cutoff of 420 eV. r²SCAN+rVV10's points didn't give its barriers, so it had a search of its own, from those paths.", "RPBE": "Converged in the same way at its own lattice constant (+1.7%), with a cutoff of 420 eV. r²SCAN+rVV10's points didn't give its barriers, so it had a search of its own, from those paths.", "search": "The learned potential PET-MAD-S v1.6.0 and then PET-OMat-S v1.0.0, corrected to this case's 56 r²SCAN+rVV10 points, proposed the structures. From 23 unlike places it found 6 sites and traced 5 paths between sites, and 1 exchange with one surface atom, of which DFT followed the lowest if it came within about 0.6 eV of the hops. Every energy here is DFT's, but which sites a saddle joins, and the stability of each point in other directions, rest on that corrected potential.", "left_out": "The energies have no zero-point or thermal part, and no spin–orbit coupling. The cell is neutral, and the surface has no defects but those named."}, "known_errors": ["Against 5 measured barriers along steps, r²SCAN+rVV10's median error is 35% (0.27 eV), and against 10 measured Ehrlich–Schwoebel barriers it is 0.15 eV (120% of their mean size), with 0.68 eV the worst. PBEsol's are 39% and 136%, and RPBE's 30% and 98%. Always guessing the median measured value would err by 18% and 0.05 eV (44%), so both miss our marks. It was noticed afterwards that one measured descent probably counts from a trap at the step's brink. Counted so, r²SCAN+rVV10's median error falls to 0.10 eV (85%), which still misses. Real steps have kinks, at which descent can be easier. On flat faces, mostly of metals, r²SCAN+rVV10's barriers have a median error of 26% against 87 measurements, which misses our mark of 20%.", "Against 26 measured adsorption energies of metal atoms, nearly all on metals, r²SCAN+rVV10's median error is 26% (0.53 eV; always guessing the measured median gives 15%), and it binds too strongly in 21. That misses our mark of 10%.", "A harder search from other starts, begun on another potential, was made for 7 random cases of this sort (1 slower one had not ended, and may do worse). It changed none of 27 barriers by over 0.03 eV, and 1 more had a value in only one of the searches. Rearranged structures are only met by chance, and it met one over 0.1 eV below the usual search's lowest in none of those cases.", "In 4 random cases at steps, one more layer with a finer k-mesh and more vacuum changed barriers by a mean of 0.02 eV (4% of their mean size) and at most 0.05 eV, and adsorption energies by a mean of 0.01 eV (1% or less of their mean size) and at most 0.01 eV. It changed one case's Ehrlich–Schwoebel barriers by more, from +0.09 to -0.06 eV by a hop, and from -0.07 to -0.16 by exchange. Wider terraces weren't tried. "], "meanings": "An adsorption energy is from the clean slab and the free atom, and is negative where the atom binds. The terrace's hop runs along the step, between the first and second rows behind the edge's own. A barrier for descending counts from the lowest site at the brink, or from the terrace's if the brink has none. An Ehrlich–Schwoebel barrier is the descent's saddle less that of the terrace's hop. In an exchange the adatom takes the place of an atom of the edge, and pushes it out to the step's foot. Exchange on the terrace and along the foot isn't covered, though on some (100) faces it is the terrace's easier move.", "doubts": ["Some of these results are doubtful; see the notes after them."], "energies_eV": {"barrier for hopping on the terrace": {"r²SCAN+rVV10": 0.111, "RPBE": 0.135}, "barrier for hopping along the step's foot": {"r²SCAN+rVV10": 0.174, "PBEsol": 0.199, "RPBE": 0.232}, "barrier for descending by a hop": {"r²SCAN+rVV10": 0.821, "RPBE": 0.69}, "Ehrlich–Schwoebel barrier, by a hop": {"r²SCAN+rVV10": 0.71, "RPBE": 0.555}, "barrier for descending by exchange": {"r²SCAN+rVV10": 0.033, "PBEsol": 0.06, "RPBE": 0.083}, "Ehrlich–Schwoebel barrier, by exchange": {"r²SCAN+rVV10": -0.078, "RPBE": -0.052}, "energy at the step's foot, from the terrace": {"r²SCAN+rVV10": -1.235, "PBEsol": -1.502, "RPBE": -1.216}, "adsorption energy at the step's foot": {"r²SCAN+rVV10": -4.417, "PBEsol": -5.557, "RPBE": -4.21}, "adsorption energy in the rearranged structure": {"r²SCAN+rVV10": -5.744}}, "not_found": ["The barrier for hopping on the terrace isn't given in PBEsol, as PBEsol's lowest route runs below the site from which it starts, by 0.19 eV on the corrected potential, so the atom may be trapped on the way. That route's top lies 0.06 eV above the site.", "Nor is any Ehrlich–Schwoebel barrier given in PBEsol, as those count from the terrace's saddle.", "PBEsol has no barrier for descending by a hop, as it didn't converge on a saddle at the top of the path."], "agreement_between_methods": ["The barrier for hopping along the step's foot spans 0.058 eV among these 3 methods, or 29% of their mean size.", "The adsorption energy at the step's foot spans 1.347 eV among these 3 methods, or 28% of their mean size.", "Of descent by a hop and descent by exchange, descent by exchange is lower in r²SCAN+rVV10 and RPBE.", "They agree on the sign of each energy that more than one of them gives."], "sites_and_saddles_in_r²SCAN+rVV10": {"terrace site": {"nearest_neighbours_A": "2 Mg at 2.53, 1 Mg at 2.74, 1 Mg at 2.86", "distance_beyond_the_edge's_row_A": -2.69, "height_over_the_edge's_row_A": 1.62, "most_displaced_atom_of_the_slab": "Mg, by 0.40 Å", "adatom's_Hirshfeld_moment_muB": 1.86, "cell's_moment_muB": 2.04, "change_in_the_work_function_eV": 0.0, "atoms_around_the_adatom_A": "Ru 0.00 0.00 0.00; Mg 1.80 0.36 -1.75; Mg -1.80 0.36 -1.75; Mg 0.00 2.61 -0.83; Mg 0.00 -2.13 -1.91; Mg 0.00 1.81 -3.90"}, "saddle on the terrace": {"energy_over_the_terrace_site_eV": 0.111, "nearest_neighbours_A": "1 Mg at 2.49, 1 Mg at 2.61, 1 Mg at 2.64", "distance_beyond_the_edge's_row_A": -3.43, "height_over_the_edge's_row_A": 1.56, "most_displaced_atom_of_the_slab": "Mg, by 0.51 Å", "adatom's_Hirshfeld_moment_muB": 1.85, "cell's_moment_muB": 1.98, "change_in_the_work_function_eV": -0.01, "adatom's_rough_share_of_the_motion_along_the_path": 0.48, "atoms_around_the_adatom_A": "Ru 0.00 0.00 0.00; Mg -1.35 1.23 -1.69; Mg 0.58 -1.64 -1.95; Mg 2.09 0.96 -1.31; Mg -2.48 -1.56 -1.63; Mg 0.41 3.33 -0.57"}, "saddle of the descent by a hop": {"energy_over_the_terrace_site_eV": 0.821, "nearest_neighbours_A": "1 Mg at 2.45, 1 Mg at 2.46, 1 Mg at 2.83", "distance_beyond_the_edge's_row_A": 0.38, "height_over_the_edge's_row_A": 1.0, "most_displaced_atom_of_the_slab": "Mg, by 0.55 Å", "adatom's_Hirshfeld_moment_muB": 1.92, "cell's_moment_muB": 2.09, "change_in_the_work_function_eV": 0.04, "adatom's_rough_share_of_the_motion_along_the_path": 0.82, "atoms_around_the_adatom_A": "Ru 0.00 0.00 0.00; Mg 2.07 -0.24 -1.30; Mg -2.07 -0.24 -1.29; Mg -0.01 -2.46 -1.40; Mg -0.01 1.28 -2.76; Mg 1.59 -1.33 -4.03; Mg -1.60 -1.33 -4.02"}, "saddle of the descent by exchange": {"energy_over_the_terrace_site_eV": 0.033, "nearest_neighbours_A": "1 Mg at 2.55, 1 Mg at 2.56, 1 Mg at 2.61", "distance_beyond_the_edge's_row_A": -2.08, "height_over_the_edge's_row_A": 1.69, "most_displaced_atom_of_the_slab": "Mg, by 0.26 Å", "adatom's_Hirshfeld_moment_muB": 1.93, "cell's_moment_muB": 2.04, "change_in_the_work_function_eV": -0.02, "adatom's_rough_share_of_the_motion_along_the_path": 0.59, "atoms_around_the_adatom_A": "Ru 0.00 0.00 0.00; Mg -1.70 -0.23 -1.89; Mg 1.71 -0.23 -1.89; Mg 0.00 2.34 -1.16; Mg 0.00 -2.76 -2.13; Mg -3.19 2.33 -1.12; Mg 3.19 2.34 -1.12"}, "site at the step's foot": {"energy_over_the_terrace_site_eV": -1.235, "nearest_neighbours_A": "1 Mg at 2.51, 1 Mg at 2.59, 1 Mg at 2.60, 1 Mg at 2.74, 1 Mg at 2.79, 1 Mg at 2.88", "distance_beyond_the_edge's_row_A": 2.15, "height_over_the_edge's_row_A": -0.77, "most_displaced_atom_of_the_slab": "Mg, by 0.58 Å", "adatom's_Hirshfeld_moment_muB": 1.03, "cell's_moment_muB": 1.09, "change_in_the_work_function_eV": 0.04, "atoms_around_the_adatom_A": "Ru 0.00 0.00 0.00; Mg 0.77 -0.80 -2.25; Mg -0.88 2.00 -1.40; Mg -0.90 -2.40 0.40; Mg 2.07 -1.77 0.24; Mg 2.14 1.56 -0.87; Mg -2.23 -0.66 -1.70"}, "saddle along the step's foot": {"energy_over_the_terrace_site_eV": -1.06, "nearest_neighbours_A": "1 Mg at 2.52, 1 Mg at 2.56, 1 Mg at 2.64, 1 Mg at 2.65, 1 Mg at 2.73", "distance_beyond_the_edge's_row_A": 1.66, "height_over_the_edge's_row_A": -0.86, "most_displaced_atom_of_the_slab": "Mg, by 0.79 Å", "adatom's_Hirshfeld_moment_muB": 0.99, "cell's_moment_muB": 1.11, "change_in_the_work_function_eV": 0.0, "adatom's_rough_share_of_the_motion_along_the_path": 0.35, "atoms_around_the_adatom_A": "Ru 0.00 0.00 0.00; Mg 1.25 -0.27 -2.17; Mg -0.43 -2.26 1.11; Mg -0.45 2.35 -1.12; Mg -1.88 -0.22 -1.86; Mg 2.30 -1.44 0.31; Mg 2.53 1.93 -0.61; Mg -0.37 -2.85 -2.15; Mg -3.24 -1.61 0.37"}, "rearranged structure": {"energy_over_the_terrace_site_eV": -2.562, "nearest_neighbours_A": "1 Mg at 2.51, 1 Mg at 2.55, 2 Mg at 2.69, 2 Mg at 2.76, 2 Mg at 2.78", "distance_beyond_the_edge's_row_A": -0.42, "height_over_the_edge's_row_A": -0.59, "most_displaced_atom_of_the_slab": "Mg, by 2.02 Å, with its neighbours 1 Ru at 2.51 Å", "adatom's_Hirshfeld_moment_muB": 0.0, "change_in_the_work_function_eV": -0.07, "atoms_around_the_adatom_A": "Ru 0.00 0.00 0.00; Mg 0.01 2.25 1.11; Mg 0.00 -0.93 -2.37; Mg -2.56 0.30 0.76; Mg 2.56 0.29 0.76; Mg -1.47 -2.33 0.11; Mg 1.47 -2.34 0.10; Mg -1.49 1.74 -1.57; Mg 1.49 1.74 -1.57; Mg 3.12 -0.87 -2.17; Mg -3.12 -0.87 -2.17"}}, "clean_surface": {"work_function_eV": {"r²SCAN+rVV10": 3.8, "PBEsol": 3.73, "RPBE": 3.61}}, "free_atom": {"moment_muB": {"r²SCAN+rVV10": 4.0, "PBEsol": 4.0, "RPBE": 4.0}}, "notes_on_the_results": {"doubts": ["The search in r²SCAN+rVV10 ended with a site or path that DFT hadn't converged and that might change a barrier.", "The search met a structure in which the atom has gone beneath the surface, or displaced or reacted with its atoms, and which is 1.33 eV lower in r²SCAN+rVV10, 1.42 eV lower in PBEsol and 1.12 eV lower in RPBE. So any barriers are those of a metastable adatom. In r²SCAN+rVV10 that structure is the exchange's end.", "In PBEsol and RPBE a path between sites leads down into a rearranged structure, on the corrected potential. It wasn't counted as a hop, so the atom may well sink or react before it hops, and no rates are given.", "The separate search in RPBE gave a lower barrier for descending by a hop. Its saddle isn't quite r²SCAN+rVV10's, so the difference may be a missed path's, and not the functional's.", "The methods give the adatom unlike spins at its lowest site, with 1.0 μB in r²SCAN+rVV10, 0.0 μB in PBEsol and 0.0 μB in RPBE."]}, "run_times": ["r²SCAN+rVV10 relaxation of a bulk metal in the DFT code (2 atoms): 15 s on 8 vCPUs (AMD EPYC).", "r²SCAN+rVV10 relaxation of a clean slab (108 atoms): 522 s on 16 vCPUs (AMD EPYC).", "search for sites and paths on the learned potential PET-MAD-S v1.6.0 (109 atoms): 526 s on 8 vCPUs (AMD EPYC).", "r²SCAN+rVV10 single points that steer the search in the DFT code, 10 runs (109 atoms): 16 to 29 s each on one H100.", "search for sites and paths on the learned potential PET-OMat-S v1.0.0, corrected to the DFT points so far, 16 runs (109 atoms): 157 to 918 s each on 8 vCPUs (AMD EPYC, Intel Xeon).", "r²SCAN+rVV10 points that settle a minimum, and its search for lower states, in the DFT code, 5 runs (109 atoms): 42 to 57 s each on one H100.", "r²SCAN+rVV10 points that settle a saddle, and its search for lower states, in the DFT code, 8 runs (109 atoms): 40 to 128 s each on one H100.", "r²SCAN+rVV10 single point of a clean slab, with the search for lower states, in the DFT code (108 atoms): 567 s on 16 vCPUs (Intel Xeon).", "r²SCAN+rVV10 states of a free atom in the DFT code (1 atoms): 40 s on 8 vCPUs (AMD EPYC).", "r²SCAN+rVV10 single points for the adatom's vibrations in the DFT code, 3 runs (109 atoms): 50 to 66 s each on one H100.", "PBEsol relaxation of a bulk metal in the DFT code (2 atoms): 7 s on 8 vCPUs (AMD EPYC).", "PBEsol relaxation of a clean slab, 2 runs (108 atoms): 67 to 362 s each on 16 vCPUs (AMD EPYC 9755, Intel Xeon Platinum 8488C).", "PBEsol single point of a clean slab, with the search for lower states, in the DFT code (108 atoms): 469 s on 16 vCPUs (AMD EPYC 9755).", "PBEsol states of a free atom in the DFT code (1 atoms): 14 s on 8 vCPUs (AMD EPYC).", "PBEsol points that settle a minimum, and its search for lower states, in the DFT code, 3 runs (109 atoms): 30 to 51 s each on one H100.", "PBEsol points that settle a saddle, and its search for lower states, in the DFT code, 12 runs (109 atoms): 45 to 116 s each on one H100.", "PBEsol single points that steer the search in the DFT code, 5 runs (109 atoms): 14 to 24 s each on one H100.", "RPBE relaxation of a bulk metal in the DFT code (2 atoms): 7 s on 8 vCPUs (AMD EPYC).", "RPBE relaxation of a clean slab, 2 runs (108 atoms): 47 to 486 s each on 16 vCPUs (AMD EPYC 9755, Intel Xeon Platinum 8488C).", "RPBE single point of a clean slab, with the search for lower states, in the DFT code (108 atoms): 495 s on 16 vCPUs (AMD EPYC 9755).", "RPBE states of a free atom in the DFT code (1 atoms): 16 s on 8 vCPUs (AMD EPYC).", "RPBE points that settle a minimum, and its search for lower states, in the DFT code, 4 runs (109 atoms): 30 to 50 s each on one H100.", "RPBE points that settle a saddle, and its search for lower states, in the DFT code, 8 runs (109 atoms): 37 to 99 s each on one H100.", "RPBE single points that steer the search in the DFT code, 6 runs (109 atoms): 15 to 24 s each on one H100."]}